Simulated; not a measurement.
{"formula": "NbFe2B2", "space_group": "I4/mmm", "property": "electric field gradients and quadrupole couplings", "method": {"name": "r²SCAN", "program": "dft", "known_error": "In our tests on 74 crystals, none a known magnet or with a U, 83 quadrupole couplings lay typically 10% from the measured ones, but small ones can be far off, and in four salts with nearly degenerate d orbitals Fe's Mössbauer splittings were mostly 1.6 to 3 times too large."}, "notes": ["The gradients are for atoms at rest. Vzz is the tensor's principal value of largest size. A coupling is the size of eQVzz/h, for the isotope's tabulated quadrupole moment Q (Stone, IAEA, INDC(NDS)-0833, 2021).", "The remaining notes are on the crystal's structure and ground state.", "r²SCAN puts the magnetic metals Cr, Fe and Co too low in energy beside many of their compounds, so one that has been made can seem unstable, most of all where that element is among its competing phases.", "r²SCAN can give a metal moments that are too large, or that the real one lacks, and can choose the wrong order."], "caution": "Some of these results are doubtful; see the notes after them.", "structure": {"cell": {"a": 3.304, "c": 9.209}, "sites": [["Nb", "2a", 0, 0, 0], ["Fe", "4d", 0, 0.5, 0.25], ["B", "4e", 0, 0, 0.4051]], "relaxed_in": "r²SCAN", "starting_structure": "a calculated one from the Open Quantum Materials Database"}, "values": {"sites": {"Nb": {"Vzz_1e21_V_per_m2": -4.15, "asymmetry": 0.0, "isotope": "93Nb", "quadrupole_coupling_size_MHz": 32.1, "highest_NQR_line_MHz": 5.35}, "Fe": {"Vzz_1e21_V_per_m2": 0.98, "asymmetry": 0.26}, "B": {"Vzz_1e21_V_per_m2": -0.37, "asymmetry": 0.0, "Vzz_axis": "along c (towards a neighbouring B)", "isotope": "11B", "quadrupole_coupling_size_MHz": 0.363, "highest_NQR_line_MHz": 0.181}}}, "ground_state": {"method": "r²SCAN", "program": "dft", "energy_above_hull_meV_per_atom": 45, "magnetic_order": "antiferromagnetic"}, "notes_on_the_results": {"notes": ["By Löwdin's projections, B's p orbital along the axis of Vzz holds 0.96 electrons, and the two across it 0.94 each on average. These counts move charge from anions to cations, so they compare only between sites with like neighbours, and to about 0.03 electron. In our tests an imbalance of under 0.2 electron followed the gradient poorly.", "At Nb and Fe, a coarser mesh of k-points may change the gradient by up to a quarter, or by 0.04 × 10²¹ V/m² where it is small.", "The gradients are those of the magnetic state, whose order, uneven filling of the orbitals or slight distortion can give a site a gradient or an asymmetry that the structure's symmetry forbids. Where it makes a site's atoms differ, the largest is given. Vzz runs from −0.37 to −0.28 at B. An NQR line leaves out the hyperfine field of that order, which would split it."]}, "run_times": {"this_property": ["r²SCAN single point with electric field gradients, 2 runs (20 atoms, spin-polarised): 39 s (484 k-points) and 66 s (968 k-points) on 16 vCPUs (AMD EPYC).", "r²SCAN single point (20 atoms, 512 k-points, spin-polarised): 52 s on 16 vCPUs (AMD EPYC).", "Together these used 42 vCPU-minutes."]}}